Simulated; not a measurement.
{"formula": "Sr2AmRuO6", "space_group": "P2_1/c", "property": "magnetic ground state among collinear orders", "method": {"name": "r²SCAN", "program": "dft", "known_error": "On compounds of Ce, Yb and the actinides in our tests, it told rightly whether a magnet has a net moment or is an antiferromagnet in 29 of 41, and gave moments to 30 of 43 that have no magnetic order."}, "notes": ["The moments are spins alone, and a site's is that within a sphere whose radius is about 0.4 of its atom's shortest bond. That holds only a third to three quarters of a 4d or 5d ion's spin.", "A label such as O1 counts that element's sites, in the structure's order.", "The values with spin–orbit coupling rest on a further run, with no atom moved and the spins started along c. All the others leave it out.", "The polarisation is averaged over about 0.1 eV.", "Nearly all the compounds of Am from which the hull is built are copies of like elements' compounds, so a missing competing phase is likelier than usual.", "A partly filled 5f shell has several states in r²SCAN, and a calculation can end in one that is up to 0.1 eV per atom above the lowest, with another gap and another ranking of the magnetic orders. In our tests against measurement, r²SCAN bound trivalent americium too weakly, by about 0.8 eV for each Am atom, and tetravalent by 0.4. So it can make americium divalent where it really isn't.", "The moments on americium are the spins alone, without the orbital moment. In trivalent americium, the usual kind, the orbital moment cancels the spin, so americium may really have no moment.", "Without a U, r²SCAN can turn an insulating oxide or halide with moments into a metal.", "The magnetic orders were compared without spin–orbit coupling, which is strong on Ru, and can change which is lowest.", "r²SCAN can give a metal moments that are too large, or that the real one lacks, and can choose the wrong order."], "caution": "Some of these results are doubtful; see the notes after them.", "values": {"magnetic_order": "ferrimagnetic", "kind_of_order_is_decided_in_this_method": true, "net_moment_μB_per_formula_unit": 3.0, "magnetisation_T": 0.25, "site_moments_μB": {"Am": 4.78, "Ru": -1.25, "O1": -0.11, "O2": -0.13, "O3": -0.11}, "spin_polarisation_at_fermi_level_percent": 100, "whole_band_gap_of_the_insulating_spin_eV": 3.04, "with_spin_orbit": {"sizes_of_spin_moments_μB": {"Am": 4.54, "Ru": 1.21}, "net_spin_moment_μB_per_formula_unit": 2.84}, "without_it_on_the_same_k_points": {"sizes_of_spin_moments_μB": {"Am": 4.77, "Ru": 1.25}, "net_spin_moment_μB_per_formula_unit": 3.0}, "list_of_orders": [{"order": "the ground state's order (spins opposed in all of the Am–Ru pairs at 4.09 Å, all at 4.12 Å and none of the Am–Am pairs at 5.78 Å)", "energy_meV_per_magnetic_atom": 0}, {"order": "spins opposed in half of the Am–Ru pairs at 4.09 Å, all at 4.12 Å and 1/3 of the Am–Am pairs at 5.78 Å", "energy_meV_per_magnetic_atom": 32}, {"order": "spins opposed in all of the Am–Ru pairs at 4.09 Å, half at 4.12 Å and 1/3 of the Am–Am pairs at 5.78 Å", "energy_meV_per_magnetic_atom": 53}]}, "structure": {"cell": {"a": 5.773, "b": 5.877, "c": 9.958, "beta": 124.69}, "sites": [["Sr", "4e", 0.2613, 0.0397, 0.751], ["Am", "2a", 0, 0, 0], ["Ru", "2d", 0.5, 0, 0.5], ["O", "4e", 0.1848, 0.0197, 0.263], ["O", "4e", 0.2742, 0.6964, 0.0428], ["O", "4e", 0.3424, 0.2251, 0.0421]], "relaxed_in": "r²SCAN", "starting_structure": "a guess, made by putting other elements into another crystal's structure, with its cell estimated from like compounds, by learned potentials and a fit to DFT's volumes"}, "ground_state": {"method": "r²SCAN", "program": "dft", "energy_above_hull_meV_per_atom": 8}, "notes_on_the_results": {"notes": ["By their coarse meshes of k-points, the list's energies can be several meV off.", "Spins are opposed in all of the Am–Ru pairs at 4.09 Å and in all at 4.12 Å. The pairs that O bridges at over 140° are Am–O–Ru at 4.09 Å (154°) and 4.12 Å (154 to 155°), all opposed.", "This is the lowest state found from 20 collinear starts. The list's distances and energies, per Am or Ru atom, are from rougher runs with fewer k-points, on the structure relaxed from parallel spins. Some spins of a parallel start turned over by themselves, so there is no relaxed parallel state to compare with. The list leaves out further states, from +55 up.", "It is a half-metal, with its gap in the minority spin. r²SCAN puts the filled 5f levels of americium too high and the empty ones too low, which can close a gap, and then makes its magnetic order and spin polarisation unreliable.", "Spin–orbit coupling takes the ground state's density of states at the Fermi level from 0.09 to 0.13 per eV per atom."]}}